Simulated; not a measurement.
{"formula": "Ti12PtSn3", "space_group": "Pmmm", "property": "orbital make-up of the electronic states", "method": {"name": "r²SCAN, with Löwdin's projections of the states", "program": "our DFT code", "known_error": "In our tests on 61 crystals, our DFT code and VASP agreed within 0.05 eV on a centre and 1 point on a share nine times in ten, but another choice of orbitals often changes a share by 10 to 60% of itself, and typically moves a centre by 0.1 eV, or by 0.3 for an early metal's d and 0.7 for a metal's p."}, "notes": ["Our DFT code projects the states on free atoms' orbitals, made orthogonal by Löwdin's method, and our own script averages over energy, so counts and shares are approximate.", "A shell's centre is the mean energy of the middle 80% of its filled states, over all its element's atoms, and its marks are the means around their 10% and 90% points. Its count includes its share of the bonds, so a formally empty shell has one too.", "Energies are from the Fermi level, and states are counted down to −12 eV, or −17 for Ti 3d, Sn 5s and Sn 5p. A shell may have gaps between its marks, so its centre is a mean and needn't be a level. Weight in a distant band can pull a mark far out, and the centre too.", "Densities of states are of both spins, and are converged to about 5%, except beside narrow peaks and in dips. Those at the Fermi level are averaged over about 0.1 eV, so beside a steep edge they take in its tail.", "The rest of the states lies in shells that aren't named, such as most elements' outer s, or in no orbital, as between the atoms. Most metals' empty p shells aren't projected on, so their neighbours' counts and shares take in part of that weight.", "These states are calculated without spin–orbit coupling, which would split Pt 5d and Sn 5p.", "The remaining notes are on the crystal's structure and ground state.", "r²SCAN can give a metal moments that are too large, or that the real one lacks, and can choose the wrong order."], "caution": "The crystal's structure or ground state is in some doubt; see the notes after the results.", "structure": {"cell": {"a": 5.189, "b": 5.188, "c": 10.352}, "sites": [["Ti", "2i", 0.2604, 0, 0], ["Ti", "2j", 0.2517, 0, 0.5], ["Ti", "2r", 0, 0.5, 0.1174], ["Ti", "2r", 0, 0.5, 0.3723], ["Ti", "4v", 0.5, 0.2552, 0.239], ["Pt", "1f", 0.5, 0.5, 0], ["Sn", "1h", 0.5, 0.5, 0.5], ["Sn", "2q", 0, 0, 0.2488]], "relaxed_in": "r²SCAN", "starting_structure": "a calculated one from the Alexandria database"}, "values": {"filled_shells": {"Ti 3d": {"electrons_per_atom": 3.0, "centre_eV": -1.29, "lower_mark_eV": -3.7, "upper_mark_eV": -0.3}, "Pt 5d": {"electrons_per_atom": 8.8, "centre_eV": -4.07, "lower_mark_eV": -4.5, "upper_mark_eV": -2.9}, "Sn 5s": {"electrons_per_atom": 1.3, "centre_eV": -8.38, "lower_mark_eV": -9.0, "upper_mark_eV": -5.9}, "Sn 5p": {"electrons_per_atom": 3.3, "centre_eV": -3.14, "lower_mark_eV": -4.7, "upper_mark_eV": -1.4}}, "states_at_the_fermi_level_per_eV_per_atom": 0.76, "mean_states_per_eV_per_atom_in_ranges_from_the_fermi_level": {"−1.5 to 0 eV": 1.21, "−0.3 to 0 eV": 0.93, "0 to 0.3 eV": 0.94, "0 to 1.5 eV": 0.98}, "shares_at_the_fermi_level_percent": {"Ti 3d": 87, "Sn 5p": 3, "Pt 5d": 1, "the rest": 9}, "states_at_the_fermi_level_per_eV_per_atom_of_its_element": {"Ti 3d": 0.88, "Pt 5d": 0.1, "Sn 5s": 0.012, "Sn 5p": 0.13}}, "ground_state": {"method": "r²SCAN", "program": "our DFT code", "energy_above_hull_meV_per_atom": 10, "magnetic_order": "ferrimagnetic"}, "notes_on_the_results": {"notes": ["Within 1.5 eV of the Fermi level the density of states, per eV and atom and averaged over about 0.1 eV, is highest (1.51) at −1.00 eV. It stays above half of that from −1.63 to +1.03 eV, which reaches beyond those 1.5 eV. Within 1.5 eV of the Fermi level it is lowest (0.59) at +1.20 eV.", "The remaining notes are on the crystal's structure and ground state.", "In its magnetic order, a distortion shifts atoms by up to 0.02 Å, which is averaged out in the structure that is given."]}, "run_times": {"this_property": ["Our DFT code, r²SCAN single point with density of states (32 atoms, 100 k-points, 567-point k-mesh for the density of states, spin-polarised): 5.9 min on 16 vCPUs (AMD EPYC)."]}}